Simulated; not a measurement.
{"material": "monolayer SnSe₂ on Os(10-10)", "family": "contacts to monolayer semiconductors", "design": {"channel": "SnSe2", "contact": "Os", "face": "(10-10)"}, "system": "monolayer SnSe₂ on Os(10-10)", "channel": "SnSe₂", "contact": "Os", "contact_structure": "hcp", "contact_face": "(10-10)", "method": "One unstrained sheet on a slab of the contact, relaxed in r²SCAN+rVV10 by our DFT code, with 0.1 eV of Gaussian smearing, from a structure that the learned potential PET-MAD had chosen and relaxed. The free sheet's HSE06 band edges, with spin–orbit shifts from r²SCAN in VASP, are placed by the electrostatic potential at the sheet's innermost atoms. The values are the cells' weighted mean.", "check_against_measurements": {"summary": "Against published spectra of 18 monolayers on clean conductors (such as those of Bruix et al.), hole barriers were 0.20 eV off (root mean square, and 0.64 at worst), and the change from one channel to another 0.13 eV off, while three monolayer transistors' electron barriers (Xing et al. and Liu et al.) were 0.16 to 0.63 eV under the calculated ones. The change from one contact to another is much less sure: in those spectra it was 0.23 eV off, no better than predicting no change (0.20), and in devices, mostly of thicker flakes that were calculated as one sheet, it was 0.34 eV off against 0.42, a gain that rests on one laboratory's series, with only 5 of 14 large calculated changes measured at half their size or more. One more measured contact gave no result, as its relaxation didn't settle. A later comparison, with one spectrum each of MoSSe, WSSe, PtTe₂, phosphorene, arsenene and PbI₂ (such as that of Sakano et al.), was worse: their hole barriers were 0.38 eV off (0.73 for phosphorene), and a change of channel 0.41 eV, against 0.73 for predicting none. Beyond those, only the dichalcogenides of Mo and W, PtSe₂, InSe and GaSe were compared. The other properties, the metallic compounds and most of the other contacts weren't.", "properties": {"electron barrier": {"bar": "missed, with an error of 0.23 eV in a change of contact in spectra, against 0.20 for predicting no change, though it met the bar in devices and, over all the spectra, for a change of channel", "least_change_taken_as_resolved": "0.45 eV"}, "hole barrier": {"bar": "missed, with an error of 0.23 eV in a change of contact in spectra, against 0.20 for predicting no change, though it met the bar in devices and, over all the spectra, for a change of channel", "least_change_taken_as_resolved": "0.45 eV"}}, "failed": {"a barrier's change between two contacts, against spectra": "an error in a change of 0.23 eV, against a bar of 0.40 and 0.20 for predicting no change, though it beat that against devices"}}, "limits": "This is an ideal, clean and static contact to an undoped sheet, unlike a metal that is evaporated straight onto one. The free sheet's edges are moved rigidly, which leaves out the contact's screening of the gap and the mixing of their states. Barriers read from transistors can be far lower. Only pure Fe, Co and Ni have spin, and no charge density wave is looked for, though a contact's free top layer can relax into one. The sheet can shift one thin slab's work function by up to about 0.3 eV.", "caution": "Some of these results are doubtful; see the notes after them.", "definitions": "The electron barrier is the sheet's conduction edge less the Fermi level, and the hole barrier the Fermi level less its valence edge. The spacing is between the two facing planes of atoms. The work of separation parts the two without letting either relax.", "free_sheet": {"structure": "1T", "lattice_A": [3.816, 3.816], "ionisation_energy_eV": 6.482, "electron_affinity_eV": 5.047}, "values": {"electron_barrier_eV": 0.349, "hole_barrier_eV": 1.086, "work_function_of_slab_underside_eV": 5.23, "vacuum_level_change_on_adding_sheet_eV": 0.155, "rigid_work_of_separation_J_per_m2": 5.615, "spacing_between_outer_planes_A": 1.65}, "cells": [{"contact_thickness": "8 planes", "contact_strains": [-0.0102, -0.0253], "area_A2": 113.51, "weight": 0.5, "values": {"electron_barrier_eV": 0.346, "hole_barrier_eV": 1.089, "work_function_of_slab_underside_eV": 5.248, "vacuum_level_change_on_adding_sheet_eV": 0.134, "rigid_work_of_separation_J_per_m2": 5.636, "spacing_between_outer_planes_A": 1.653}, "largest_force_eV_per_A": 0.027, "structure_from_learned_potential": {"cell_A": [[-1.908, 9.915, 0.0], [-11.449, 0.0, 0.0], [0.0, 0.0, 28.679]], "symbols": ["Sn", "Se", "Se", "Sn", "Se", "Se", "Sn", "Se", "Se", "Sn", "Se", "Se", "Sn", "Se", "Se", "Sn", "Se", "Se", "Sn", "Se", "Se", "Sn", "Se", "Se", "Sn", "Se", "Se", "Os", "Os", "Os", "Os", "Os", "Os", "Os", "Os", "Os", "Os", "Os", "Os", "Os", "Os", "Os", "Os", "Os", "Os", "Os", "Os", "Os", "Os", "Os", "Os", "Os", "Os", "Os", "Os", "Os", "Os", "Os", "Os", "Os", "Os", "Os", "Os", "Os", "Os", "Os", "Os", "Os", "Os", "Os", "Os", "Os", "Os", "Os", "Os", "Os", "Os", "Os", "Os", "Os", "Os", "Os", "Os", "Os", "Os", "Os", "Os", "Os", "Os", "Os", "Os", "Os", "Os", "Os", "Os", "Os", "Os", "Os", "Os", "Os", "Os", "Os", "Os", "Os", "Os", "Os", "Os"], "positions_A": [[-8.084, 0.085, 20.079], [-8.105, 2.378, 21.48], [-6.643, 1.279, 16.433], [-9.91, 3.526, 19.834], [-10.031, 5.632, 21.509], [-8.141, 4.686, 16.418], [-11.935, 6.795, 20.005], [-11.967, 8.973, 21.581], [-10.179, 7.213, 16.419], [-4.444, 0.117, 19.854], [-4.252, 2.377, 21.288], [-2.478, 0.983, 17.227], [-6.25, 3.496, 19.878], [-6.179, 5.659, 21.486], [-4.182, 4.053, 16.24], [-8.115, 6.835, 20.045], [-8.091, 8.97, 21.679], [-6.626, 8.541, 16.43], [-0.352, 0.063, 19.723], [-0.485, 2.342, 21.147], [1.68, 0.708, 16.427], [-2.409, 3.569, 19.725], [-2.413, 5.654, 21.48], [-0.249, 3.351, 16.435], [-4.296, 6.673, 19.845], [-4.279, 8.994, 21.202], [-2.704, 7.863, 16.239], [-0.009, -0.029, 14.818], [-0.942, 4.986, 14.795], [-2.48, 0.99, 14.94], [-3.433, 5.948, 14.8], [-4.95, 2.011, 14.821], [-5.928, 6.908, 14.795], [-7.43, 2.971, 14.833], [-8.397, 7.92, 14.854], [-9.921, 3.974, 14.856], [-10.886, 8.924, 14.834], [-12.879, 7.423, 14.037], [-11.945, 2.458, 14.084], [-3.931, 8.444, 14.059], [-2.941, 3.455, 14.059], [-6.374, 9.441, 14.087], [-5.44, 4.475, 14.037], [-6.961, 0.489, 14.074], [-7.917, 5.458, 14.056], [-9.449, 1.496, 14.073], [-10.403, 6.44, 14.057], [-12.116, 9.419, 12.494], [-11.162, 4.462, 12.494], [-1.24, 0.496, 12.494], [-2.194, 5.453, 12.494], [-3.721, 1.487, 12.494], [-4.675, 6.445, 12.494], [-6.201, 2.479, 12.494], [-7.155, 7.436, 12.494], [-8.682, 3.47, 12.494], [-9.636, 8.428, 12.494], [-11.639, 6.94, 11.688], [-10.685, 1.983, 11.688], [-2.671, 7.932, 11.688], [-1.717, 2.974, 11.688], [-5.152, 8.923, 11.688], [-4.198, 3.966, 11.688], [-7.632, 9.915, 11.688], [-6.678, 4.957, 11.688], [-8.205, 0.992, 11.688], [-9.159, 5.949, 11.688], [-10.876, 8.923, 10.069], [-9.922, 3.966, 10.069], [0.0, 0.0, 10.069], [-0.954, 4.957, 10.069], [-2.48, 0.992, 10.069], [-3.435, 5.949, 10.069], [-4.961, 1.983, 10.069], [-5.915, 6.94, 10.069], [-7.442, 2.974, 10.069], [-8.396, 7.932, 10.069], [-10.399, 6.445, 9.265], [-9.445, 1.487, 9.265], [-12.88, 7.436, 9.265], [-11.926, 2.479, 9.265], [-3.912, 8.428, 9.265], [-2.958, 3.47, 9.265], [-6.392, 9.419, 9.265], [-5.438, 4.462, 9.265], [-6.964, 0.496, 9.265], [-7.919, 5.453, 9.265], [-9.636, 8.428, 7.699], [-8.682, 3.47, 7.699], [-12.116, 9.419, 7.699], [-11.162, 4.462, 7.699], [-1.24, 0.496, 7.699], [-2.194, 5.453, 7.699], [-3.721, 1.487, 7.699], [-4.675, 6.445, 7.699], [-6.201, 2.479, 7.699], [-7.155, 7.436, 7.699], [-9.159, 5.949, 7.0], [-8.205, 0.992, 7.0], [-11.639, 6.94, 7.0], [-10.685, 1.983, 7.0], [-2.671, 7.932, 7.0], [-1.717, 2.974, 7.0], [-5.152, 8.923, 7.0], [-4.198, 3.966, 7.0], [-7.632, 9.915, 7.0], [-6.678, 4.957, 7.0]]}, "structure_after_dft": {"cell_A": [[-1.908, 9.915, 0.0], [-11.449, 0.0, 0.0], [0.0, 0.0, 28.679]], "symbols": ["Sn", "Se", "Se", "Sn", "Se", "Se", "Sn", "Se", "Se", "Sn", "Se", "Se", "Sn", "Se", "Se", "Sn", "Se", "Se", "Sn", "Se", "Se", "Sn", "Se", "Se", "Sn", "Se", "Se", "Os", "Os", "Os", "Os", "Os", "Os", "Os", "Os", "Os", "Os", "Os", "Os", "Os", "Os", "Os", "Os", "Os", "Os", "Os", "Os", "Os", "Os", "Os", "Os", "Os", "Os", "Os", "Os", "Os", "Os", "Os", "Os", "Os", "Os", "Os", "Os", "Os", "Os", "Os", "Os", "Os", "Os", "Os", "Os", "Os", "Os", "Os", "Os", "Os", "Os", "Os", "Os", "Os", "Os", "Os", "Os", "Os", "Os", "Os", "Os", "Os", "Os", "Os", "Os", "Os", "Os", "Os", "Os", "Os", "Os", "Os", "Os", "Os", "Os", "Os", "Os", "Os", "Os", "Os", "Os"], "positions_A": [[-8.118, 0.062, 19.855], [-8.132, 2.377, 21.243], [-6.635, 1.281, 16.51], [-9.901, 3.508, 19.536], [-10.066, 5.664, 21.138], [-8.135, 4.68, 16.49], [-12.013, 6.837, 19.671], [-12.009, 8.956, 21.336], [-10.166, 7.22, 16.491], [-4.519, 0.206, 19.626], [-4.247, 2.435, 21.094], [-2.476, 0.98, 17.287], [-6.261, 3.465, 19.627], [-6.226, 5.679, 21.168], [-4.22, 4.063, 16.309], [-8.131, 6.915, 19.73], [-8.121, 8.969, 21.469], [-6.643, 8.52, 16.525], [-0.36, 0.081, 19.416], [-0.505, 2.366, 20.846], [1.669, 0.71, 16.508], [-2.451, 3.586, 19.431], [-2.471, 5.7, 21.168], [-0.22, 3.364, 16.532], [-4.358, 6.685, 19.491], [-4.32, 9.003, 20.867], [-2.707, 7.872, 16.313], [-0.007, -0.038, 14.886], [-0.946, 4.978, 14.868], [-2.478, 0.997, 14.979], [-3.433, 5.952, 14.887], [-4.954, 2.02, 14.889], [-5.928, 6.914, 14.864], [-7.445, 2.963, 14.902], [-8.393, 7.919, 14.904], [-9.924, 3.981, 14.907], [-10.875, 8.934, 14.905], [-12.877, 7.418, 14.105], [-11.95, 2.458, 14.14], [-3.924, 8.438, 14.104], [-2.947, 3.46, 14.104], [-6.365, 9.438, 14.145], [-5.439, 4.475, 14.101], [-6.957, 0.491, 14.121], [-7.904, 5.451, 14.108], [-9.453, 1.491, 14.115], [-10.414, 6.446, 14.112], [-12.116, 9.419, 12.563], [-11.162, 4.462, 12.563], [-1.24, 0.496, 12.563], [-2.194, 5.453, 12.563], [-3.721, 1.487, 12.563], [-4.675, 6.445, 12.563], [-6.201, 2.479, 12.563], [-7.155, 7.436, 12.563], [-8.682, 3.47, 12.563], [-9.636, 8.428, 12.563], [-11.639, 6.94, 11.757], [-10.685, 1.983, 11.757], [-2.671, 7.932, 11.757], [-1.717, 2.974, 11.757], [-5.152, 8.923, 11.757], [-4.198, 3.966, 11.757], [-7.632, 9.915, 11.757], [-6.678, 4.957, 11.757], [-8.205, 0.992, 11.757], [-9.159, 5.949, 11.757], [-10.876, 8.923, 10.136], [-9.922, 3.966, 10.136], [0.0, 0.0, 10.136], [-0.954, 4.957, 10.136], [-2.48, 0.992, 10.136], [-3.435, 5.949, 10.136], [-4.961, 1.983, 10.136], [-5.915, 6.94, 10.136], [-7.442, 2.974, 10.136], [-8.396, 7.932, 10.136], [-10.399, 6.445, 9.341], [-9.445, 1.487, 9.341], [-12.88, 7.436, 9.341], [-11.926, 2.479, 9.341], [-3.912, 8.428, 9.341], [-2.958, 3.47, 9.341], [-6.392, 9.419, 9.341], [-5.438, 4.462, 9.341], [-6.964, 0.496, 9.341], [-7.919, 5.453, 9.341], [-9.636, 8.428, 7.758], [-8.682, 3.47, 7.758], [-12.116, 9.419, 7.758], [-11.162, 4.462, 7.758], [-1.24, 0.496, 7.758], [-2.194, 5.453, 7.758], [-3.721, 1.487, 7.758], [-4.675, 6.445, 7.758], [-6.201, 2.479, 7.758], [-7.155, 7.436, 7.758], [-9.159, 5.949, 7.05], [-8.205, 0.992, 7.05], [-11.639, 6.94, 7.05], [-10.685, 1.983, 7.05], [-2.671, 7.932, 7.05], [-1.717, 2.974, 7.05], [-5.152, 8.923, 7.05], [-4.198, 3.966, 7.05], [-7.632, 9.915, 7.05], [-6.678, 4.957, 7.05]]}}, {"contact_thickness": "10 planes", "contact_strains": [-0.0102, -0.0253], "area_A2": 113.51, "weight": 0.5, "values": {"electron_barrier_eV": 0.352, "hole_barrier_eV": 1.083, "work_function_of_slab_underside_eV": 5.212, "vacuum_level_change_on_adding_sheet_eV": 0.176, "rigid_work_of_separation_J_per_m2": 5.594, "spacing_between_outer_planes_A": 1.648}, "largest_force_eV_per_A": 0.027, "structure_from_learned_potential": {"cell_A": [[-1.908, 9.915, 0.0], [-11.449, 0.0, 0.0], [0.0, 0.0, 31.079]], "symbols": ["Sn", "Se", "Se", "Sn", "Se", "Se", "Sn", "Se", "Se", "Sn", "Se", "Se", "Sn", "Se", "Se", "Sn", "Se", "Se", "Sn", "Se", "Se", "Sn", "Se", "Se", "Sn", "Se", "Se", "Os", "Os", "Os", "Os", "Os", "Os", "Os", "Os", "Os", "Os", "Os", "Os", "Os", "Os", "Os", "Os", "Os", "Os", "Os", "Os", "Os", "Os", "Os", "Os", "Os", "Os", "Os", "Os", "Os", "Os", "Os", "Os", "Os", "Os", "Os", "Os", "Os", "Os", "Os", "Os", "Os", "Os", "Os", "Os", "Os", "Os", "Os", "Os", "Os", "Os", "Os", "Os", "Os", "Os", "Os", "Os", "Os", "Os", "Os", "Os", "Os", "Os", "Os", "Os", "Os", "Os", "Os", "Os", "Os", "Os", "Os", "Os", "Os", "Os", "Os", "Os", "Os", "Os", "Os", "Os", "Os", "Os", "Os", "Os", "Os", "Os", "Os", "Os", "Os", "Os", "Os", "Os", "Os", "Os", "Os", "Os", "Os", "Os", "Os", "Os"], "positions_A": [[-8.093, 0.099, 22.483], [-8.11, 2.394, 23.879], [-6.645, 1.28, 18.836], [-9.917, 3.54, 22.235], [-10.038, 5.648, 23.908], [-8.14, 4.686, 18.819], [-11.942, 6.813, 22.405], [-11.975, 8.987, 23.987], [-10.179, 7.213, 18.82], [-4.454, 0.134, 22.25], [-4.258, 2.393, 23.687], [-2.477, 0.981, 19.63], [-6.255, 3.511, 22.275], [-6.185, 5.676, 23.88], [-4.181, 4.053, 18.641], [-8.124, 6.852, 22.443], [-8.096, 8.985, 24.079], [-6.627, 8.54, 18.833], [-0.356, 0.082, 22.125], [-0.491, 2.358, 23.553], [1.679, 0.707, 18.828], [-2.413, 3.581, 22.125], [-2.422, 5.668, 23.876], [-0.249, 3.352, 18.837], [-4.302, 6.687, 22.237], [-4.287, 9.008, 23.594], [-2.702, 7.862, 18.64], [-0.01, -0.029, 17.219], [-0.942, 4.986, 17.196], [-2.479, 0.99, 17.342], [-3.434, 5.949, 17.202], [-4.95, 2.011, 17.223], [-5.928, 6.908, 17.197], [-7.431, 2.971, 17.234], [-8.398, 7.92, 17.256], [-9.921, 3.974, 17.259], [-10.886, 8.924, 17.235], [-12.88, 7.423, 16.438], [-11.946, 2.457, 16.485], [-3.931, 8.444, 16.459], [-2.942, 3.454, 16.459], [-6.374, 9.442, 16.488], [-5.44, 4.476, 16.438], [-6.961, 0.489, 16.475], [-7.918, 5.458, 16.456], [-9.45, 1.496, 16.473], [-10.403, 6.439, 16.457], [-12.116, 9.419, 14.897], [-11.162, 4.462, 14.897], [-1.24, 0.496, 14.897], [-2.194, 5.453, 14.897], [-3.721, 1.487, 14.897], [-4.675, 6.445, 14.897], [-6.201, 2.479, 14.897], [-7.155, 7.436, 14.897], [-8.682, 3.47, 14.897], [-9.636, 8.428, 14.897], [-11.639, 6.94, 14.086], [-10.685, 1.983, 14.086], [-2.671, 7.932, 14.086], [-1.717, 2.974, 14.086], [-5.152, 8.923, 14.086], [-4.198, 3.966, 14.086], [-7.632, 9.915, 14.086], [-6.678, 4.957, 14.086], [-8.205, 0.992, 14.086], [-9.159, 5.949, 14.086], [-10.876, 8.923, 12.481], [-9.922, 3.966, 12.481], [0.0, 0.0, 12.481], [-0.954, 4.957, 12.481], [-2.48, 0.992, 12.481], [-3.435, 5.949, 12.481], [-4.961, 1.983, 12.481], [-5.915, 6.94, 12.481], [-7.442, 2.974, 12.481], [-8.396, 7.932, 12.481], [-10.399, 6.445, 11.676], [-9.445, 1.487, 11.676], [-12.88, 7.436, 11.676], [-11.926, 2.479, 11.676], [-3.912, 8.428, 11.676], [-2.958, 3.47, 11.676], [-6.392, 9.419, 11.676], [-5.438, 4.462, 11.676], [-6.964, 0.496, 11.676], [-7.919, 5.453, 11.676], [-9.636, 8.428, 10.072], [-8.682, 3.47, 10.072], [-12.116, 9.419, 10.072], [-11.162, 4.462, 10.072], [-1.24, 0.496, 10.072], [-2.194, 5.453, 10.072], [-3.721, 1.487, 10.072], [-4.675, 6.445, 10.072], [-6.201, 2.479, 10.072], [-7.155, 7.436, 10.072], [-9.159, 5.949, 9.266], [-8.205, 0.992, 9.266], [-11.639, 6.94, 9.266], [-10.685, 1.983, 9.266], [-2.671, 7.932, 9.266], [-1.717, 2.974, 9.266], [-5.152, 8.923, 9.266], [-4.198, 3.966, 9.266], [-7.632, 9.915, 9.266], [-6.678, 4.957, 9.266], [-8.396, 7.932, 7.699], [-7.442, 2.974, 7.699], [-10.876, 8.923, 7.699], [-9.922, 3.966, 7.699], [0.0, 0.0, 7.699], [-0.954, 4.957, 7.699], [-2.48, 0.992, 7.699], [-3.435, 5.949, 7.699], [-4.961, 1.983, 7.699], [-5.915, 6.94, 7.699], [-7.919, 5.453, 7.0], [-6.964, 0.496, 7.0], [-10.399, 6.445, 7.0], [-9.445, 1.487, 7.0], [-12.88, 7.436, 7.0], [-11.926, 2.479, 7.0], [-3.912, 8.428, 7.0], [-2.958, 3.47, 7.0], [-6.392, 9.419, 7.0], [-5.438, 4.462, 7.0]]}, "structure_after_dft": {"cell_A": [[-1.908, 9.915, 0.0], [-11.449, 0.0, 0.0], [0.0, 0.0, 31.079]], "symbols": ["Sn", "Se", "Se", "Sn", "Se", "Se", "Sn", "Se", "Se", "Sn", "Se", "Se", "Sn", "Se", "Se", "Sn", "Se", "Se", "Sn", "Se", "Se", "Sn", "Se", "Se", "Sn", "Se", "Se", "Os", "Os", "Os", "Os", "Os", "Os", "Os", "Os", "Os", "Os", "Os", "Os", "Os", "Os", "Os", "Os", "Os", "Os", "Os", "Os", "Os", "Os", "Os", "Os", "Os", "Os", "Os", "Os", "Os", "Os", "Os", "Os", "Os", "Os", "Os", "Os", "Os", "Os", "Os", "Os", "Os", "Os", "Os", "Os", "Os", "Os", "Os", "Os", "Os", "Os", "Os", "Os", "Os", "Os", "Os", "Os", "Os", "Os", "Os", "Os", "Os", "Os", "Os", "Os", "Os", "Os", "Os", "Os", "Os", "Os", "Os", "Os", "Os", "Os", "Os", "Os", "Os", "Os", "Os", "Os", "Os", "Os", "Os", "Os", "Os", "Os", "Os", "Os", "Os", "Os", "Os", "Os", "Os", "Os", "Os", "Os", "Os", "Os", "Os", "Os"], "positions_A": [[-8.127, 0.072, 22.24], [-8.147, 2.384, 23.635], [-6.636, 1.281, 18.889], [-9.912, 3.514, 21.924], [-10.074, 5.668, 23.529], [-8.119, 4.682, 18.872], [-12.013, 6.842, 22.053], [-12.014, 8.955, 23.727], [-10.18, 7.219, 18.874], [-4.53, 0.207, 22.022], [-4.261, 2.437, 23.489], [-2.473, 0.984, 19.666], [-6.274, 3.468, 22.016], [-6.233, 5.687, 23.553], [-4.263, 4.082, 18.694], [-8.143, 6.919, 22.114], [-8.133, 8.974, 23.857], [-6.644, 8.541, 18.895], [-0.365, 0.087, 21.819], [-0.516, 2.374, 23.242], [1.672, 0.711, 18.886], [-2.467, 3.576, 21.819], [-2.483, 5.701, 23.534], [-0.212, 3.344, 18.902], [-4.374, 6.696, 21.867], [-4.329, 9.004, 23.26], [-2.664, 7.851, 18.695], [-0.009, -0.041, 17.264], [-0.944, 4.98, 17.26], [-2.479, 0.997, 17.37], [-3.433, 5.949, 17.261], [-4.952, 2.026, 17.27], [-5.929, 6.912, 17.254], [-7.443, 2.962, 17.281], [-8.399, 7.915, 17.289], [-9.918, 3.985, 17.291], [-10.877, 8.935, 17.283], [-12.878, 7.421, 16.48], [-11.948, 2.459, 16.524], [-3.925, 8.436, 16.483], [-2.945, 3.462, 16.482], [-6.367, 9.438, 16.527], [-5.441, 4.472, 16.474], [-6.958, 0.49, 16.502], [-7.902, 5.455, 16.483], [-9.45, 1.493, 16.496], [-10.418, 6.442, 16.486], [-12.116, 9.419, 14.937], [-11.162, 4.462, 14.937], [-1.24, 0.496, 14.937], [-2.194, 5.453, 14.937], [-3.721, 1.487, 14.937], [-4.675, 6.445, 14.937], [-6.201, 2.479, 14.937], [-7.155, 7.436, 14.937], [-8.682, 3.47, 14.937], [-9.636, 8.428, 14.937], [-11.639, 6.94, 14.14], [-10.685, 1.983, 14.14], [-2.671, 7.932, 14.14], [-1.717, 2.974, 14.14], [-5.152, 8.923, 14.14], [-4.198, 3.966, 14.14], [-7.632, 9.915, 14.14], [-6.678, 4.957, 14.14], [-8.205, 0.992, 14.14], [-9.159, 5.949, 14.14], [-10.876, 8.923, 12.538], [-9.922, 3.966, 12.538], [0.0, 0.0, 12.538], [-0.954, 4.957, 12.538], [-2.48, 0.992, 12.538], [-3.435, 5.949, 12.538], [-4.961, 1.983, 12.538], [-5.915, 6.94, 12.538], [-7.442, 2.974, 12.538], [-8.396, 7.932, 12.538], [-10.399, 6.445, 11.735], [-9.445, 1.487, 11.735], [-12.88, 7.436, 11.735], [-11.926, 2.479, 11.735], [-3.912, 8.428, 11.735], [-2.958, 3.47, 11.735], [-6.392, 9.419, 11.735], [-5.438, 4.462, 11.735], [-6.964, 0.496, 11.735], [-7.919, 5.453, 11.735], [-9.636, 8.428, 10.14], [-8.682, 3.47, 10.14], [-12.116, 9.419, 10.14], [-11.162, 4.462, 10.14], [-1.24, 0.496, 10.14], [-2.194, 5.453, 10.14], [-3.721, 1.487, 10.14], [-4.675, 6.445, 10.14], [-6.201, 2.479, 10.14], [-7.155, 7.436, 10.14], [-9.159, 5.949, 9.342], [-8.205, 0.992, 9.342], [-11.639, 6.94, 9.342], [-10.685, 1.983, 9.342], [-2.671, 7.932, 9.342], [-1.717, 2.974, 9.342], [-5.152, 8.923, 9.342], [-4.198, 3.966, 9.342], [-7.632, 9.915, 9.342], [-6.678, 4.957, 9.342], [-8.396, 7.932, 7.756], [-7.442, 2.974, 7.756], [-10.876, 8.923, 7.756], [-9.922, 3.966, 7.756], [0.0, 0.0, 7.756], [-0.954, 4.957, 7.756], [-2.48, 0.992, 7.756], [-3.435, 5.949, 7.756], [-4.961, 1.983, 7.756], [-5.915, 6.94, 7.756], [-7.919, 5.453, 7.044], [-6.964, 0.496, 7.044], [-10.399, 6.445, 7.044], [-9.445, 1.487, 7.044], [-12.88, 7.436, 7.044], [-11.926, 2.479, 7.044], [-3.912, 8.428, 7.044], [-2.958, 3.47, 7.044], [-6.392, 9.419, 7.044], [-5.438, 4.462, 7.044]]}}], "notes_on_the_results": {"notes": ["in the first cell, the atoms of the sheet's lowest plane lie from 1.41 to 2.39 Å over the contact's top plane, and the barriers are means over places that differ by up to 0.15 eV", "in the second cell, the atoms of the sheet's lowest plane lie from 1.41 to 2.38 Å over the contact's top plane, and the barriers are means over places that differ by up to 0.15 eV", "a bond in the sheet has changed by over 10%, so the barriers only say where the free sheet's edges would lie"]}, "run_times": ["starting structure from the learned potential PET-MAD, 2 runs (107 to 127 atoms): 112 to 138 s each on 16 vCPUs (Intel Xeon).", "r²SCAN+rVV10 relaxation in our DFT code, 2 runs (107 to 127 atoms): 447 to 759 s each on 60 vCPUs (AMD EPYC).", "r²SCAN+rVV10 single point in our DFT code, 2 runs (107 to 127 atoms): 172 to 279 s each on 60 vCPUs (AMD EPYC, Intel Xeon).", "r²SCAN+rVV10 single points on the whole and its two parts in our DFT code, 2 runs (107 to 127 atoms): 140 to 172 s each on 60 vCPUs (AMD EPYC)."]}